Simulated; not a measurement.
{"property": "adsorption energy", "adsorbate": "Hf(OEt)4", "adsorbate_name": "tetraethoxohafnium", "adsorbate_formula": "C8H20HfO4", "surface": "bare W(110)", "series": ["Adsorption of compounds of Hf on bare W(110), changing the ligands", "Adsorption of Hf(OEt)4 on the close-packed faces of bare metals, changing the metal", "Adsorption of Hf(OEt)4 on the metals, nitrides and oxides that meet in selective deposition, changing the surface"], "definition": "The energy of the slab with one adsorbate, less those of the relaxed clean slab and the free adsorbate, so that a negative one means binding. It has no zero-point, thermal or spin–orbit term.", "method": "Plane-wave PAW DFT, with a dipole correction and Gaussian smearing of 0.2 eV, extrapolated to none. r²SCAN+rVV10 relaxed the slabs at a cutoff of 570 eV with a shifted 2×2 mesh, and their energies are single points with a shifted 3×3 mesh. rev-vdW-DF2 and vdW-DF2 each relaxed the lowest structure and its references again, with no search of its own (so a looser form may be lower in it) and with the slab scaled to its own lattice, at 510 eV (570 for vdW-DF2). The free adsorbate is in a box, at Γ with 0.01 eV of smearing, relaxed from a conformer that the learned potential OrbMol chose. The DFT code's cutoffs are the middle of a smooth edge, and its single points have its search for lower electronic states. The slab's runs have no spin.", "slab": "The slab was cut from the bulk crystal, with 4 atomic layers. The lowest 2 are held at the bulk's places. Its pattern was then repeated in a wider cell. Its cell has 84 W, and one adsorbate on one side, which is 0.67 per nm².", "search": "The learned potential PET-MAD with D3 and another learned potential proposed poses from 240 starts and 48 further moves. DFT took a few steps in 10 trials, and went on to relax 4. The search was for the whole molecule, and didn't look for its reactions, whose products may lie much lower. Starts were put in contact, so a barrier may lie between the gas and a structure here.", "known_errors": "Against 16 measured energies of NH₃ and small organic molecules on Cu, Ag, Au and Pt, r²SCAN+rVV10 failed our check. It missed them by 0.22 eV on average (31% of their mean), always binding too strongly, and changes between like cases by 0.22 eV (42%). The other methods' errors in the energies were 11% in rev-vdW-DF2, 34% in vdW-DF2 and 55% in RPBE (4 cases). None of those adsorbates had Hf. Against the RPA on its own structures, on Cu, Ru, Mo and TiN, r²SCAN+rVV10 bound molecules more strongly by 0.42 eV on average (44%, in 38 cases), and atoms and radicals by 0.45 eV (12%, in 17). rev-vdW-DF2 did so by 21% and 13%. In 70 random cases, two searches that were at least as thorough as this one differed by over 0.05 eV in five (by up to 1.2 eV, or about 50%), and in a sixth only one of them found a minimum with the molecule whole. So a lower structure is missed in a few per cent or more. In 25 cases, 1.3 to 2 times the area moved the energy by 0.02 eV on average (1%), and 0.19 at most. On ten metallic faces two more held layers moved CO's and O's energies by 0.06 eV on average (2%), and by 0.13 at most.", "notes": ["The energies count from a single molecule, but its vapour can be largely dimers or larger clusters, from which it would bind less strongly."], "adsorption_energy_eV": {"r²SCAN+rVV10": -4.02, "rev-vdW-DF2": -3.49, "vdW-DF2": -2.43}, "agreement": "The 3 functionals agree on the sign. They span 1.59 eV, or 40% of r²SCAN+rVV10's value.", "log10_of_the_desorption_rate_per_s": {"about": "Only an estimate, which takes the binding energy for the barrier. Its prefactor of 1e16 per second is assumed, and could be off by two or three powers of ten. Each 0.1 eV of error in the energy is about another, and r²SCAN+rVV10 mostly binds too strongly, so the true rate is probably higher, and may lie outside the range. A reaction may come first.", "150 °C": {"r²SCAN+rVV10": -32, "range_over_the_functionals": [-32, -13]}, "300 °C": {"r²SCAN+rVV10": -19, "range_over_the_functionals": [-19, -5]}}, "in_r²SCAN+rVV10": {"geometry": {"about": "A bond here is a distance within 0.4 Å of the sum of two covalent radii, or 0.3 Å with H.", "binding": "Its Hf is bonded to 1 W of the surface; 3 of its O are each bonded to 1 W of the surface.", "bonds_to_the_surface": {"adsorbate Hf (which had bonds to 4 O) to surface W": {"ang": [2.78], "bond_index_ICOBI": [0.59]}, "adsorbate O (which had bonds to 1 C and 1 Hf) to surface W": {"ang": [2.08, 2.1, 2.11], "bond_index_ICOBI": [0.45, 0.45, 0.44]}}, "height_of_its_lowest_O_over_the_outermost_W_ang": 2.16, "its_most_changed_bonds_free_and_adsorbed_ang": {"Hf–O": [[1.922, 2.14], [1.918, 2.121], [1.915, 2.093], [1.922, 1.921]], "C–O": [[1.397, 1.434], [1.397, 1.433], [1.398, 1.425], [1.398, 1.406]]}, "largest_move_in_the_slab_but_for_H_ang": {"W": 0.18}, "shortest_distance_to_its_periodic_images_ang": 4.03}, "parts_of_the_energy_eV": {"straining_the_slab": 0.58, "straining_the_adsorbate": 3.02, "between_its_periodic_images_without_the_slab": -0.02, "joining_the_two_in_those_shapes": -7.6}, "rVV10's_term_within_the_whole_eV": -1.26, "bader_charges_e": {"net_on_the_adsorbate's_atoms": -0.48, "at_its_closest_bonds_before_and_after": {"adsorbate Hf (which had bonds to 4 O)": [2.65, 2.23], "adsorbate O (which had bonds to 1 C and 1 Hf)": [-1.27, -1.23], "surface W": [-0.06, -0.33]}}, "dipole_of_the_free_adsorbate_debye": 0.96, "work_function_clean_and_covered_eV": [4.99, 3.66], "d_band_centre_of_the_clean_site_from_the_fermi_level_eV": {"W": 0.01}, "other_relaxed_structures": [{"binding": "Its Hf is bonded to 1 W of the surface; 3 of its O are each bonded to 1 W of the surface.", "closest_bonds": ["adsorbate Hf (which had bonds to 4 O) to surface W, 2.76 Å", "adsorbate O (which had bonds to 1 C and 1 Hf) to surface W, 2.09 Å"], "energy_from_the_same_zero_eV": -3.99}, {"binding": "3 of its O are each bonded to 1 W of the surface.", "closest_bonds": ["adsorbate O (which had bonds to 1 C and 1 Hf) to surface W, 2.15 Å", "adsorbate O (which had bonds to 1 C and 1 Hf) to surface W, 2.18 Å"], "energy_from_the_same_zero_eV": -3.48}], "structure": {"about": "In Å, from the slab's nearest atom, with z along the outward normal.", "cell_ang": [[12.938, 0.0, 0.0], [-5.986, 11.47, 0.0], [0.0, 0.0, 31.0]], "adsorbate": ["Hf 1.75 -1.05 2.32", "C 4.49 -3.26 3.99", "C 3.58 -2.32 4.75", "O 2.68 -1.66 3.89", "H 3.91 -4.02 3.46", "H 5.08 -2.71 3.25", "H 5.18 -3.77 4.67", "H 3.01 -2.87 5.50", "H 4.18 -1.56 5.27", "C -0.77 -0.07 4.38", "C -1.19 -0.02 2.93", "O -0.04 0.00 2.08", "H -0.16 0.80 4.63", "H -0.20 -0.97 4.61", "H -1.65 -0.06 5.02", "H -1.78 0.88 2.71", "H -1.80 -0.90 2.67", "C -1.26 -3.91 3.52", "C 0.19 -3.77 3.10", "O 0.36 -2.68 2.19", "H -1.62 -3.00 4.00", "H -1.89 -4.11 2.65", "H -1.37 -4.74 4.21", "H 0.55 -4.69 2.62", "H 0.83 -3.58 3.97", "C 2.62 2.96 3.46", "C 3.31 1.66 3.14", "O 2.55 0.90 2.18", "H 2.57 3.62 2.58", "H 1.60 2.79 3.81", "H 3.18 3.50 4.24", "H 4.31 1.84 2.72", "H 3.42 1.04 4.03"], "nearest_atoms_of_the_slab": ["W 0.00 0.00 0.00", "W 2.61 1.04 0.09", "W 0.28 -2.80 0.09", "W 2.38 3.79 -0.09", "W -2.27 -3.86 -0.09", "W 2.83 -1.72 -0.16", "W 0.46 -5.51 -0.10", "W -2.49 -1.13 -0.12", "W 5.10 2.14 -0.10", "W -2.67 1.62 -0.12", "W 5.47 -3.31 -0.11", "W -0.15 2.73 -0.12", "W 2.97 -4.42 -0.09", "W -2.05 -6.60 -0.10", "W 5.29 -0.59 -0.09"]}}, "as_the_other_functionals_relaxed_it": {"rev-vdW-DF2": {"lattice_longer_by_percent": 0.3, "bond_from_its_Hf_to_W_ang": 2.79}, "vdW-DF2": {"lattice_longer_by_percent": 2.7, "bond_from_its_Hf_to_W_ang": 2.87}}, "orbital_levels_from_the_vacuum_eV": {"about": "An empty level within 1.2 eV of the vacuum is left out.", "r²SCAN+rVV10": {"free_adsorbate": {"highest_filled": -6.16}}}, "runs_below": "They are those on the slab with its adsorbate, and any that ran out of memory. The references' had like inputs, and are left out with their warnings. The first steps were stopped after six on purpose, which the DFT code can call a failure.", "run_times": ["relaxations with a learned potential, and not DFT (117 atoms): 48 s on one shared H100.", "search for poses with the learned potential PET-MAD-S 1.6.0 and D3 (117 atoms): 1,711 s on 16 vCPUs (AMD EPYC).", "r²SCAN+rVV10 first steps from several poses in the DFT code, 3 runs (117 atoms): 1,471 to 2,965 s each on 8 vCPUs (AMD EPYC).", "r²SCAN+rVV10 relaxation, 4 runs (117 atoms): 1,962 to 3,071 s each on 8 vCPUs (AMD EPYC).", "run in the DFT code that needed more memory: 738 s on 16 vCPUs (AMD EPYC).", "r²SCAN+rVV10 single point (117 atoms): 562 s on 32 vCPUs (AMD EPYC).", "r²SCAN+rVV10 single point, 3 runs (117 atoms): 613 to 690 s each on 16 vCPUs (AMD EPYC).", "rev-vdW-DF2 relaxation (117 atoms): 1,239 s on 8 vCPUs (AMD EPYC).", "rev-vdW-DF2 single point (117 atoms): 183 s on 16 vCPUs (AMD EPYC).", "run in the DFT code that needed more memory: 168 s on 8 vCPUs (AMD EPYC).", "vdW-DF2 relaxation (117 atoms): 666 s on 16 vCPUs (AMD EPYC).", "vdW-DF2 single point (117 atoms): 180 s on 16 vCPUs (AMD EPYC)."]}